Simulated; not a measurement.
{"formula": "Ti2Pt2SnSi", "space_group": "Pm", "property": "point defect", "of": {"defect": "Sb on Si's site", "site": ["Si", "1b", 0.619, 0.5, 0.3671]}, "method": {"name": "r²SCAN supercell at one k-point, searched from several starting structures in PBEsol, corrected for its size, and set against HSE06's band edges", "program": "VASP 6.6.1, with our DFT code for the band edges and the permittivity, and pydefect 0.10.1 for the correction"}, "notes": ["Only the nearest neighbours are listed, so longer bonds may be left out.", "The remaining notes are on the crystal's structure and ground state.", "In an intermetallic compound, boride, carbide or silicide of a transition metal, the gap in r²SCAN can be too wide as well as too narrow.", "With spin–orbit coupling a gap in r²SCAN is usually too narrow, so it needn't be nearer the real one than the gap without."], "caution": "Some of these results are doubtful; see the notes after them.", "structure": {"cell": {"a": 10.441, "b": 4.257, "c": 10.469, "beta": 109.44}, "sites": [["Ti", "1a", 0, 0, 0], ["Ti", "1a", 0.2426, 0, 0.7536], ["Ti", "1a", 0.4903, 0, 0.4848], ["Ti", "1a", 0.751, 0, 0.2467], ["Ti", "1b", 0.1201, 0.5, 0.3632], ["Ti", "1b", 0.3687, 0.5, 0.1199], ["Ti", "1b", 0.627, 0.5, 0.8765], ["Ti", "1b", 0.8658, 0.5, 0.6202], ["Pt", "1a", 0.239, 0, 0.9987], ["Pt", "1a", 0.4962, 0, 0.7466], ["Pt", "1a", 0.7326, 0, 0.4838], ["Pt", "1a", 0.9999, 0, 0.2391], ["Pt", "1b", 0.1178, 0.5, 0.6361], ["Pt", "1b", 0.3673, 0.5, 0.357], ["Pt", "1b", 0.635, 0.5, 0.1321], ["Pt", "1b", 0.882, 0.5, 0.8826], ["Sn", "1a", 0.4977, 0, -0.0001], ["Sn", "1a", 0.7478, 0, 0.7452], ["Sn", "1a", 0.9951, 0, 0.4955], ["Sn", "1b", 0.3669, 0.5, 0.6165], ["Si", "1a", 0.2455, 0, 0.243], ["Si", "1b", 0.1203, 0.5, 0.8757], ["Si", "1b", 0.619, 0.5, 0.3671], ["Si", "1b", 0.875, 0.5, 0.1223]], "relaxed_in": "r²SCAN", "starting_structure": "a calculated one from the Open Quantum Materials Database"}, "values": {"host_band_gap_eV": 1.43, "stable_charges": [1, 0], "further_charges_may_be_stable": true, "transition_levels": [{"charges": "+1/0", "above_valence_band_eV": 1.42, "below_conduction_band_eV": 0.02, "kind": "shallow donor"}], "formation_energy_with_fermi_level_at_valence_band_top_eV": {"+1": -1.02, "0": 0.39}, "formation_energy_with_fermi_level_in_mid_gap_eV": -0.31, "growth_for_these_energies": {"favours_the_defect": "most", "chemical_potentials_from_elements_at_0_K_eV": {"Sb": -0.57, "Si": -1.21}, "in_equilibrium_with": ["the phases into which the crystal would decompose, in its place", "solid TiPtSi from the Materials Project", "solid TiPt from the Materials Project", "solid Ti₃Pt₄Sb₄ from OQMD", "solid Ti₅SiSb₂ from the Materials Project"]}}, "ground_state": {"method": "r²SCAN", "program": "our DFT code", "energy_above_hull_meV_per_atom": 27, "magnetic_order": "none"}, "notes_on_the_results": {"notes": ["Charges from +1 to −1 were calculated, in a supercell of 72 atoms whose images lie 10.4 Å apart. There, at one mean-value k-point, away from Γ, VASP relaxed twelve defect structures with PBEsol, and then, with r²SCAN, the best at each charge that the defect held. A relaxation stops, often at its first step in the second functional, once it is predicted to gain under 4 meV more in the first or 8 meV in the second, and that gain is counted. One that runs out of steps may have up to 50 meV left. The size correction (after Kumagai and Oba) uses a static permittivity of 23. Of three sites it is on the one that is lowest at a charge of +1, by 0.07 and 0.14 eV in PBEsol. Its other charges were started only there, and on another site its levels may differ. Of the four sites that Si has, only three were calculated.", "Aligned by the mean electrostatic potential, HSE06's valence-band top lies 0.21 eV below r²SCAN's, and its conduction-band bottom 0.22 eV above r²SCAN's, whose gap is 1.00 eV with the supercell's settings. These values leave out spin–orbit coupling, which narrows the ground state's gap by 0.12 eV. Unless it is said below, a deep level stays put while those edges move, so its depth changes by that edge's shift.", "The level (+1/0) is shallow: no deeper state of its electron was found by a search that began in PBEsol, and a hydrogen-like model with a calculated band mass of 0.69 free-electron masses binds it by roughly 0.018 eV.", "At a charge of +1, it has 4 Pt at 2.65 to 2.69 Å and 6 Ti at 3.05 to 3.09 Å, where Si had 4 Pt at 2.52 to 2.59 Å and 6 Ti at 2.99 to 3.03 Å.", "These energies put the crystal 27 meV per atom above its competing phases of other formulas, which is within the functional's error, so it is taken as level with them, which narrows the chemical potentials' range or fixes them.", "This method can miss carriers that trap themselves on low-spin Co in its oxides, so it may miss one on Pt here, and a shallow level may in truth be deep. At a charge of −1 the extra electrons spread widely from each of the search's usual starting structures that settled in PBEsol, whose conduction band lies too low. So four distorted starting structures were relaxed again at a k-point where that band lies 0.25 eV higher. None gave a settled structure with those electrons localised in the gap. A DX centre isn't ruled out.", "With the Fermi level less than 1.02 eV above the valence-band top its energy is below zero, so it would form until it had pushed the Fermi level back.", "The remaining notes are on the crystal's structure and ground state.", "The ground state's band edges weren't searched for again with spin–orbit coupling, so its gap with that may be too wide."], "on_the_method": {"known_error": "Twenty donors' levels were 0.15 eV from measured ones on average, but the seven deeper than 0.1 eV were 0.4 off and the worst 1.4; formation energies were 0.5 eV off for Schottky and Frenkel pairs, nearly all in halides, and a like calculation of neutral oxygen vacancies was 0.8 eV off."}}, "run_times": {"this_property": ["Our DFT code, r²SCAN single point (24 atoms, 24 k-points): 27 s on 4 vCPUs (AMD EPYC).", "Our DFT code, HSE06 single point with band energies (24 atoms, 48 k-points, bands at 1 k-point): 5.6 min on 32 vCPUs (Intel Xeon).", "Our DFT code, r²SCAN single point with band energies (24 atoms, 48 k-points, bands at 4 k-points): 14 s on 16 vCPUs (AMD EPYC).", "Our DFT code, r²SCAN DFPT Γ-point phonons, permittivity and Born charges with their ground state (24 atoms, 60 k-points, further k-points of its own for the field's response): 6.5 min on 16 vCPUs (AMD EPYC).", "pydefect, finite-size charge corrections, 11 runs: 2 to 3 s each on 4 vCPUs (AMD EPYC), summing to 24 s.", "Its runs, timed or not, include those on the perfect crystal, and any on an element, but not those behind its hull of competing phases."]}}